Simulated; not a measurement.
{"formula": "SrVAsO6", "space_group": "P-31c", "property": "Bader charges", "method": {"name": "r²SCAN, with Bader's analysis of the density", "program": "our DFT code", "known_error": "In our tests on over 100 crystals, our DFT code's and VASP's mean charges of an element differed by 0.01 e in the median, and by about 0.3 e at most, in perchlorates, where our DFT code's match a calculation with all the electrons."}, "notes": ["A Bader charge is not an oxidation state: in a salt it's usually smaller, and in an alloy it also counts how the atoms share the space.", "Our own script averages the atoms' charges, and gives any maximum of the density on a bond between two like atoms of a non-metal or metalloid to those atoms.", "The remaining notes are on the crystal's structure and ground state.", "The gap in r²SCAN is typically 20 to 30% too narrow, by our tests."], "values": {"mean_charges_e": {"Sr": 1.72, "V": 2.38, "As": 2.88, "O": -1.16}, "mean_basin_volumes_Å3": {"Sr": 17.4, "V": 6.2, "As": 5.9, "O": 14.1}}, "structure": {"cell": {"a": 4.949, "c": 10.742}, "sites": [["Sr", "2b", 0, 0, 0], ["V", "2c", "1/3", "2/3", 0.25], ["As", "2d", "2/3", "1/3", 0.25], ["O", "12i", 0.0063, 0.3917, 0.653]], "relaxed_in": "r²SCAN", "starting_structure": "a calculated one from the Alexandria database"}, "ground_state": {"method": "r²SCAN", "program": "our DFT code", "energy_above_hull_meV_per_atom": 58, "magnetic_order": "none"}, "run_times": {"this_property": ["Our DFT code, r²SCAN single point with Bader charges (18 atoms, 256 k-points): 28 s on 4 vCPUs (AMD EPYC)."]}}